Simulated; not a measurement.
{"formula": "GaMo4Se8", "space_group": "R3m", "property": "refractive index and optical absorption", "method": {"name": "r²SCAN by independent particles, moved to HSE06's gap, without excitons, local fields, phonons or spin–orbit coupling", "program": "dft", "known_error": "We have no test on magnets, and in our tests on 54 other crystals with direct gaps over 1.2 eV, it missed the refractive index measured below the gap by 3% on average."}, "notes": ["The onsets share the error of HSE06's gap. We have no test on such magnets, and in our tests on 44 magnetic insulators of 3d metals HSE06 missed the measured gap by 0.7 eV on average.", "Coordinates of k are in the reciprocal axes of the conventional cell.", "The remaining notes are on the crystal's structure and ground state.", "r²SCAN can choose the wrong magnetic order, or give one to a crystal that really has none."], "caution": "Some of these results are doubtful; see the notes after them.", "values": {"refractive_index_at_long_wavelengths": 3.47, "electronic_permittivity": 12.0, "refractive_index_at_589_nm": 3.82, "refractive_index_at_589_nm_by_polarisation": {"across c": 3.78, "along c": 3.9}, "birefringence_at_long_wavelengths": 0.004, "birefringence_at_589_nm": 0.126, "abbe_number": null, "onset_of_direct_absorption_at_1_per_μm_eV": 1.14, "onset_above_band_gap_eV": 0.1, "onset_of_direct_absorption_at_10_per_μm_eV": 1.96, "direct_absorption_at_589_nm_per_μm": 4.2, "efficiency_of_an_ideal_solar_cell_0.5_μm_thick_by_direct_absorption_percent": 21.6}, "structure": {"cell": {"a": 7.292, "c": 17.546}, "sites": [["Ga", "3a", 0, 0, 0], ["Mo", "3a", 0, 0, 0.4061], ["Mo", "9b", 0.1986, 0.8014, 0.2003], ["Se", "3a", 0, 0, 0.1377], ["Se", "3a", 0, 0, 0.6344], ["Se", "9b", 0.182, 0.818, 0.4577], ["Se", "9b", 0.1818, 0.8182, 0.957]], "relaxed_in": "r²SCAN", "starting_structure": "a measured one from the Crystallography Open Database"}, "ground_state": {"method": "r²SCAN", "program": "dft", "energy_above_hull_meV_per_atom": 13, "magnetic_order": "ferromagnetic", "kind_of_order_is_decided_in_this_method": false}, "notes_on_the_results": {"notes": ["Every transition is moved up by 0.63 eV, which makes the least direct gap 1.14 eV, as in HSE06. The band gap in HSE06 is 1.04 eV, and without phonons nothing is absorbed between the two.", "The transition across r²SCAN's least direct gap, at a point near k = (0.31, 0.33, 0.57), is weak: its Kane energy 2|p|²/m is 0.01 eV, as a mean over polarisations. The first transition at that point whose mean Kane energy is 1 eV or more lies 2.38 eV higher.", "Up to 8 eV, the mean ε₂, smoothed, has peaks of 2.8 at 1.3 eV, 15 at 3.5 eV, 15 at 4.1 eV and 15 at 5.9 eV.", "Light of 589 nm lies above the direct gap, so the index there is the real part of a complex one, which we haven't tested and which can change fast with the wavelength. The mean index rises by 0.0925 from 656 to 486 nm, for an Abbe number of 30.7, which doesn't count, since the crystal absorbs at or near those wavelengths.", "Sunlight (AM1.5G) offers 46.2 mA/cm² above the band gap of 1.04 eV, of which a film 500 nm thick on a mirror, with no reflection at its front, absorbs 31.8 by direct transitions. With only the radiative loss of a perfect absorber with that gap, a film's efficiency would be 21.6%. That is as uncertain as the absorption near the edge.", "The shift exceeds the gap that it corrects, so the strength of the absorption near the edge is uncertain. Where that absorption is strong, the index is uncertain too, even at long wavelengths. In a magnet one shift for all transitions is crude, and those within an ion's own shell, which colour many such crystals, are missing.", "HSE06 can hold up moments and open a false gap in a compound of a 4d or 5d metal that is really a metal, as many ruthenates and molybdates are.", "The remaining notes are on the crystal's structure and ground state.", "The magnetic order is undecided, since the lowest states are too close to rank with confidence.", "The gap depends on the order: in r²SCAN and on the same k-points, another state, with opposed spins and no net moment, has a gap that is 0.09 eV wider.", "In r²SCAN, a gap as narrow as this crystal's is often half the real one, or less."]}, "run_times": {"this_property": ["HSE06 single point with band energies (13 atoms, 3×3×3 k-mesh, bands at 6 k-points, spin-polarised): 94 s on 16 vCPUs (AMD EPYC).", "r²SCAN single point with independent-particle optics, 2 runs (13 atoms, 6×6×6 k-mesh, spin-polarised): 49 s (1 k-point for the optics, 39 empty bands) and 8.0 min (72 empty bands) on 16 vCPUs (AMD EPYC).", "Together these used 2.8 vCPU-hours."]}}